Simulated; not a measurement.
{"formula": "HfSe3", "space_group": "P2_1/m", "property": "point defect", "of": {"defect": "interstitial H"}, "method": {"name": "r²SCAN+rVV10 supercell at one k-point, searched from several starting structures in PBEsol, corrected for its size, and set against HSE06's band edges", "program": "VASP 6.6.1, with our DFT code for the band edges and the permittivity, and pydefect 0.10.1 for the correction", "known_error": "This sort of defect wasn't checked systematically, but donors' levels deeper than 0.1 eV were 0.4 eV from measured ones on average, and anion vacancies' 0.6 eV; formation energies were 0.5 eV off for Schottky and Frenkel pairs, nearly all in halides, and a like calculation of neutral oxygen vacancies was 0.8 eV off."}, "notes": ["Charges from +1 to −1 were calculated, in a supercell of 48 atoms whose images lie 10.3 Å apart. There, at one mean-value k-point, away from Γ, VASP relaxed twelve defect structures with PBEsol, and then, with r²SCAN+rVV10, the best at each charge that the defect held. A relaxation stops, often at its first step in the second functional, once it is predicted to gain under 4 meV more in the first or 8 meV in the second, and that gain is counted. One that runs out of steps may have up to 50 meV left. The size correction (after Kumagai and Oba) uses a static permittivity of 6.7 to 16.5 by axis.", "H₂ is taken as no richer than at 1000 K and 1 bar, and all else is at 0 K.", "Only its likeliest places were calculated, so a lower one may have been missed. Only the nearest neighbours are listed, so longer bonds may be left out.", "The remaining notes are on the crystal's structure and ground state.", "With spin–orbit coupling a gap in r²SCAN+rVV10 is usually too narrow, so it needn't be nearer the real one than the gap without."], "caution": "The crystal's structure or ground state is in some doubt; see the notes after the results.", "values": {"host_band_gap_eV": 0.94, "stable_charges": [1, 0], "transition_levels": [{"charges": "+1/0", "above_valence_band_eV": 0.56, "below_conduction_band_eV": 0.38}], "formation_energy_with_fermi_level_at_valence_band_top_eV": {"+1": 1.23, "0": 1.79, "-1": 2.94}, "formation_energy_with_fermi_level_in_mid_gap_eV": 1.7, "growth_for_these_energies": {"favours_the_defect": "most", "chemical_potentials_from_elements_at_0_K_eV": {"H": -0.71}, "in_equilibrium_with": ["H₂ gas at 1000 K and 1 bar"]}, "unpaired_electrons": {"+1": 0, "0": 1}, "capture_of_a_carrier": {"charge_before": 0, "captures": "hole", "zero_phonon_line_eV": 0.56, "relaxation_energy_eV": 0.38, "mean_phonon_energy_meV": null, "huang_rhys_factor": null, "classical_barrier_to_nonradiative_capture_eV": null, "emission_peak_if_radiative_eV": null, "emission_width_at_300_K_eV": null}}, "structure": {"cell": {"a": 5.404, "b": 3.726, "c": 9.464, "beta": 97.66}, "sites": [["Hf", "2e", 0.214, 0.25, 0.3435], ["Se", "2e", 0.047, 0.25, 0.8259], ["Se", "2e", 0.6117, 0.25, 0.8307], ["Se", "2e", 0.7372, 0.25, 0.4469]], "relaxed_in": "r²SCAN+rVV10", "starting_structure": "a calculated one from the Materials Project"}, "ground_state": {"method": "r²SCAN+rVV10", "program": "our DFT code", "energy_above_hull_meV_per_atom": 0, "magnetic_order": "none"}, "notes_on_the_results": {"notes": ["Aligned by the mean electrostatic potential, HSE06's valence-band top lies 0.20 eV below r²SCAN+rVV10's, and its conduction-band bottom 0.22 eV above r²SCAN+rVV10's, whose gap is 0.52 eV with the supercell's settings. These values leave out spin–orbit coupling, which narrows the ground state's gap by 0.11 eV. Unless it is said below, a deep level stays put while those edges move, so its depth changes by that edge's shift.", "No negative state was found to be stable in the gap (though the crossing (0/−1) lies only 0.20 eV inside the conduction band).", "At a charge of +1, it has 1 Se at 1.58 Å. At a charge of 0, with one unpaired electron and 75% of the atoms' spin on three Se, it has 1 Se at 1.53 Å.", "At a charge of 0 the defect can capture a hole from the valence-band top, which frees 0.56 eV. The atoms then rearrange, by 6.5 amu^½ Å in mass-weighted distance, and give 0.38 eV to phonons, so the emission peaks at 0.18 eV. An atom moves by 1.5 Å or more, so that distance is too long if a like site lies nearer. By the forces that set off that motion, the phonons' mean energy is 47 meV, and so the Huang–Rhys factor is 8.0. That makes the band 0.32 eV wide at half its height in the cold, and 0.37 eV at 300 K. The two states' parabolas cross 0.02 eV up, which is the classical barrier to capture without light. Any error in HSE06's gap passes into these energies. One pair of parabolas doesn't describe so long a move, so the phonons' energy, the Huang–Rhys factor and the barrier can't be trusted. By these energies so much of what the capture frees goes to phonons that it would hardly give light, so its peak and width are only for information. In our tests in GaN, this method's emission peaks were 0.15 to 0.9 eV too low.", "The remaining notes are on the crystal's structure and ground state.", "At its size, the gap in r²SCAN+rVV10 is typically 20 to 40% too narrow, by our tests, and can be under half the real one."]}, "run_times": {"this_property": ["Our DFT code, r²SCAN single point, 2 runs (8 atoms): 7 s (48 k-points) and 14 s (210 k-points) on 4 vCPUs (AMD EPYC).", "Our DFT code, r²SCAN single point with band energies (8 atoms, 126 k-points, bands at 191 k-points): 7 s on 16 vCPUs (AMD EPYC).", "Our DFT code, r²SCAN single point with band energies, 3 runs (8 atoms): from 10 s (126 k-points, bands at 19 k-points) to 12 s (126 k-points, bands at 24 k-points) on 4 vCPUs (AMD EPYC), summing to 33 s.", "Our DFT code, HSE06 single point with band energies (8 atoms, 80 k-points, bands at 4 k-points): 2.0 min on 16 vCPUs (Intel Xeon).", "Our DFT code, r²SCAN DFPT Γ-point phonons, permittivity and Born charges with their ground state (8 atoms, 126 k-points, 840-point k-mesh for the density and further k-points of its own for the field's response): 11 min on 16 vCPUs (AMD EPYC).", "pydefect, finite-size charge corrections, 14 runs: 2 to 3 s each on 4 vCPUs, summing to 29 s.", "Its runs, timed or not, include those on the perfect crystal, and any on an element, but not those behind its hull of competing phases."]}}